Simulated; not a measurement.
{"material": "amorphous La₀.₆Ga₀.₄O₁.₅ on GaN", "family": "amorphous insulators on GaN and silicon carbide", "design": {"channel": "GaN", "host": "La", "guest": "Ga", "share": 0.4, "nitrogen": 0}, "what": "band alignment of amorphous La₀.₆Ga₀.₄O₁.₅ on GaN(0001)", "method": "The line-up is the mean of 10 stacks in r²SCAN, and the insulator's edges are the median of 6 vibrating cells in dielectric-dependent PBE0. All were quenched with the learned potential PET-MAD. The channel's edges are HSE06's, with spin–orbit coupling. The code is our DFT code, but for the channel's lattice and spin–orbit shift and the permittivity, which are VASP's. The interfaces are abrupt, with no interlayer. A stack has a gap if r²SCAN gives it over 0.3 eV at its one k-point. The others are averaged in, and the barriers are unsound if they are the majority. The optical permittivity is from r²SCAN in VASP.", "check_against_measurements": {"summary": "Barriers for holes were compared with 18 photoemission values from three groups, mostly of simple oxides on GaN. A change of insulator within one group's values was 0.63 eV off, against 1.03 eV for predicting no change, but among the metal oxides alone it was hardly better than predicting no change. Barriers for electrons failed the same check (1.6 eV off, no better than no change), and oxynitrides, the interface's own dipole and the other properties are unchecked.", "properties": {"barrier for holes": {"bar": "missed, with an error in a change of 0.63 eV, where 0.5 was allowed and predicting no change gives 1.03", "least_change_taken_as_resolved": "0.65 eV"}}, "failed": {"barrier for electrons": "an error in a change of 1.63 eV, against a bar of 0.50 and 1.60 for predicting no change"}}, "known_limit": "Against 12 measured cases on GaN and SiC, ten of this method's conduction edges were within about 0.8 eV, as often high as low. MgO's was about 3 eV too low, and that of an oxide of Al and Ti 1.5 eV too high. So a change in the barrier for electrons between insulators was no better than predicting none.", "caveats": ["By our own rule, a cell is partly crystallised if its cations' strongest Bragg peak is over half a perfect crystal's. Glassy ones have 0.15 to 0.4 of it, and some lie between.", "The hybrid's gaps of these glasses can miss those of real films by about 2 eV either way. Silica's is 9.9 eV against a measured 8.9 (Afanas'ev and Stesmans, 2000), and MgO's barriers on GaN are 2.3 eV for holes and 0.1 for electrons, against a measured 1.2 and 2.8 (Supardan and colleagues, 2019)."], "against_photoemission": "This very pair wasn't compared. In the check's La₂O₃ on GaN, the barrier for holes is 0.97 eV below one group's measured value. This design may miss by another amount.", "percent_of_stacks_with_a_gap": 100.0, "channel_gap_ev": 3.154, "values": {"electron_barrier_ev": 1.416, "hole_barrier_ev": 0.789, "insulator_gap_ev": 5.36, "density_g_cm3": 5.566, "optical_permittivity": 3.756}, "standard_errors_of_sampling": {"electron_barrier_ev": 0.121, "hole_barrier_ev": 0.128, "insulator_gap_ev": 0.086, "density_g_cm3": 0.041, "optical_permittivity": 0.03}, "partly_crystallised_but_counted_with_the_rest": {"stacks": "0 of 10", "cells_of_the_glass": "0 of 6"}, "definitions": "The barrier for holes is the channel's valence edge less the insulator's, and that for electrons is the insulator's conduction edge less the channel's. By our own rule, the glass's valence edge passes over one filled level for every 20 anions, which in oxides usually puts it 0.2 to 0.7 eV under the highest, and with nitrogen can put it further. Its conduction edge passes over up to as many empty levels that are spread over fewer than ten atoms.", "run_times": ["r²SCAN and HSE06 on the channel's crystal in our DFT code (4 atoms): 11 s on 16 vCPUs (Intel Xeon).", "melt, quench and vibrations of the glass with PET-MAD, 6 runs (100 atoms): 925 to 2,149 s each on 4 vCPUs (AMD EPYC, Intel Xeon).", "r²SCAN relaxation of the glass in our DFT code, 6 runs (100 atoms): 144 to 600 s each on 16 vCPUs (AMD EPYC).", "levels of the glass in our DFT code, once with HSE06 and twice with dielectric-dependent PBE0, 6 runs (100 atoms): 343 to 1,923 s each on 16 vCPUs (AMD EPYC, Intel Xeon).", "melt and quench of the insulator on the channel with PET-MAD, 10 runs (282 atoms): 697 to 1,788 s each on 16 vCPUs (AMD EPYC, Intel Xeon).", "r²SCAN relaxation of the stack in our DFT code, 10 runs (372 atoms): 405 to 843 s each on 16 vCPUs (AMD EPYC, Intel Xeon)."]}